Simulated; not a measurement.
{"material": "amorphous Sb₂₉Ge₂₁In₁₀Se₄₀", "nominal_atomic_percent": {"Ge": 21.0, "In": 10.0, "Sb": 29.0, "Se": 40.0}, "how_its_cells_were_made": "A learned potential (a NEP) cooled 6 melts of about 100 atoms (starting temperature 1200 K) at 0.7 K/ps, under 0.3 GPa, and another, PET-MAD, annealed them. VASP, in r²SCAN+rVV10 without spin, then relaxed each glass's atoms and volume at 0 K. The melts were cooled under a load, which was chosen to bring six trial glasses near their measured densities. So fast a quench leaves more disorder than a real glass has, and the composition may really crystallise or unmix.", "cell": "Number 2 of 6. One cell's values scatter about the glass's.", "atoms_in_the_cell": {"Ge": 21, "In": 10, "Sb": 30, "Se": 41}, "structure": {"method": "A learned potential's quench, last relaxed in r²SCAN+rVV10 by our DFT code.", "cubic_cell_side_angstrom": 14.291, "positions_angstrom": {"Ge": [[14.18, 11.42, 13.09], [6.93, 6.85, 2.21], [8.43, 14.19, 3.4], [8.54, 2.97, 0.7], [0.85, 4.31, 6.48], [8.38, 2.82, 9.41], [14.11, 13.87, 13.3], [11.52, 8.47, 12.95], [2.96, 3.7, 5.46], [1.54, 9.25, 1.16], [8.06, 0.35, 0.88], [9.3, 12.33, 6.21], [1.24, 0.73, 6.56], [6.26, 9.08, 13.26], [2.39, 7.31, 4.82], [7.41, 4.41, 2.38], [3.1, 2.31, 12.88], [12.37, 12.11, 8.98], [5.2, 9.69, 1.14], [9.25, 14.06, 8.08], [10.58, 3.3, 8.5]], "In": [[1.16, 5.07, 10.89], [13.0, 6.45, 3.55], [6.01, 10.08, 9.79], [5.33, 7.5, 6.8], [5.63, 13.13, 12.51], [0.57, 12.8, 2.33], [8.18, 3.03, 5.5], [8.53, 6.2, 7.93], [2.55, 12.23, 9.05], [11.97, 0.25, 10.37]], "Sb": [[13.83, 13.05, 5.82], [13.81, 8.75, 9.85], [7.3, 10.8, 2.45], [3.3, 2.1, 9.32], [6.72, 11.59, 6.11], [9.71, 9.84, 1.14], [9.54, 13.15, 10.92], [10.89, 7.29, 9.07], [0.28, 2.29, 2.87], [8.28, 1.38, 11.66], [0.51, 2.59, 8.44], [12.48, 5.8, 0.81], [1.07, 6.89, 7.15], [8.28, 7.58, 0.02], [4.52, 5.6, 13.65], [9.95, 13.04, 13.98], [12.17, 9.84, 5.38], [10.44, 5.02, 12.45], [7.61, 8.51, 4.23], [10.44, 8.32, 3.53], [12.3, 10.66, 11.35], [11.01, 3.43, 1.9], [0.91, 4.73, 0.75], [2.43, 10.5, 12.82], [10.57, 10.46, 7.66], [4.78, 3.75, 7.42], [12.11, 4.83, 10.02], [2.58, 1.37, 4.3], [2.25, 8.52, 10.76], [11.87, 0.84, 14.26]], "Se": [[12.74, 7.34, 6.12], [3.68, 6.02, 8.23], [11.47, 1.14, 7.85], [9.68, 7.62, 11.39], [4.12, 3.4, 0.63], [11.35, 2.31, 12.15], [9.92, 1.5, 4.3], [0.25, 11.31, 8.03], [4.12, 8.91, 5.03], [3.1, 12.72, 11.62], [6.39, 13.84, 4.71], [13.06, 0.19, 3.41], [3.45, 9.78, 8.79], [0.22, 0.25, 11.05], [13.46, 3.9, 4.75], [3.31, 14.05, 7.39], [9.56, 5.2, 3.23], [1.63, 0.04, 0.53], [13.44, 7.21, 12.01], [10.24, 4.43, 6.47], [13.65, 10.74, 1.11], [3.28, 5.34, 3.77], [3.8, 4.08, 11.18], [7.99, 4.14, 12.92], [0.58, 3.18, 13.04], [5.78, 13.87, 0.68], [6.3, 12.44, 8.56], [9.94, 12.32, 3.83], [7.2, 4.82, 9.74], [7.29, 8.77, 7.94], [2.12, 6.6, 13.54], [5.83, 0.82, 10.94], [0.73, 8.36, 3.42], [6.23, 2.89, 3.75], [3.29, 10.86, 2.0], [7.43, 1.49, 7.6], [4.62, 7.36, 1.68], [7.21, 11.0, 12.1], [5.39, 7.92, 11.41], [7.03, 5.76, 5.82], [1.52, 11.96, 4.57]]}}, "density": {"method": "The volume that VASP's r²SCAN+rVV10 gave after the learned potential's quench.", "known_error": "It was about 4% under the measured density in 32 chalcogenide glasses and films.", "g_per_cm3": 5.44}, "thermal_conductivity": {"method": "Calculated by the harmonic theory of Allen and Feldman, in r²SCAN+rVV10 without spin, by our plane-wave PAW DFT code. That relaxed the cell's atoms again at its volume, to 0.003 eV/Å, and found its force constants by perturbation theory, at 300 eV and Γ. They were interpolated to 4×4×4 wavevectors, with the long-ranged forces of the Born charges. A mode's diffusivity sums its couplings to the others by the heat flux, and we gave that sum's delta function a Gaussian's standard deviation of 0.37 meV, which is four spacings of the lower half of the modes. The modes have Bose–Einstein statistics, and the structure is frozen at every temperature. Anharmonicity, the long free paths of sound waves, any electrons' heat and a film's interfaces are left out.", "known_error": "It usually reads low, and it failed its check on changes. For about 35 chalcogenide glasses and films at room temperature, it gave a median of about 0.75 of the measured value, and 0.6 to 1.15 for eight in ten. Most bulk selenides read about 0.7, as did Ge₂Sb₂Te₅, the best-measured film, while one laboratory's films and two Te-rich glasses mostly read high. It followed the changes among bulk Ge–Ga–Se glasses, but among like tellurides it did worse than assuming none. Other temperatures are unchecked, and many such glasses soften or crystallise below 600 K.", "at_300_k_w_per_m_k": 0.169, "along_x_y_and_z_at_300_k_w_per_m_k": [0.137, 0.174, 0.196], "by_temperature_w_per_m_k": {"100 K": 0.154, "150 K": 0.163, "200 K": 0.166, "250 K": 0.168, "300 K": 0.169, "400 K": 0.17, "500 K": 0.17, "600 K": 0.171}}, "dielectric_response": {"method": "Perturbation theory in r²SCAN+rVV10 by our DFT code, on one shifted k-point, with the ions' part from the harmonic modes at Γ. One soft mode can dominate that part in a cell.", "known_error": "These weren't checked against measurements, and defect levels in a quenched cell's gap can inflate them. In 99 chalcogenide cells the electronic constant was a median 6% above that of a method in VASP, and the static one 9%. In this cell, the program warned that the k-points may be too few for this response.", "electronic_dielectric_constant": 15.5, "static_dielectric_constant": 30.4, "mean_born_charges_e": {"Ge": 1.61, "In": 3.16, "Sb": 1.09, "Se": -2.39}}, "run_times": ["r²SCAN+rVV10 relaxation, perturbation theory with a field and Allen–Feldman sums in our DFT code (102 atoms): 1,090 s on 16 vCPUs (AMD EPYC)."]}